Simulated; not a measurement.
{"formula": "Cs2BiGaBr6", "space_group": "I4/m", "property": "relaxed structure and formation energy", "method": {"name": "r²SCAN+rVV10", "program": "dft"}, "notes": ["The values with spin–orbit coupling rest on a further run, with no atom moved. All the others leave it out. In our tests on four compounds of Pb, formation energies lay 0.12 eV per atom below measured enthalpies on average without the coupling, and 0.03 below with it.", "The hull is built from a list of measured and predicted phases of these elements, in the same method. Most of those were relaxed by a learned potential and then loosely by DFT, which in a few left the potential's cell as it was.", "Without spin–orbit coupling, which lowers free atoms of Tl, Pb, Bi and Po, the cohesive energy is too high.", "A label such as Br1 counts that element's sites, in the structure's order.", "Our list of phases has no other structure of this formula, so none was compared.", "Its two gaps alone don't show whether spin–orbit coupling has inverted the bands.", "Without spin–orbit coupling, the gap in r²SCAN+rVV10 of a compound of Pb, Bi or Po can be far wider than the real one, as it is in PbTe and Bi₂Te₃.", "With spin–orbit coupling a gap in r²SCAN+rVV10 is usually too narrow, unless the bands are inverted, so it needn't be nearer the real one than the gap without."], "values": {"formation_energy_eV_per_atom": -1.312, "energy_above_hull_meV_per_atom": 81, "cohesive_energy_eV_per_atom": 2.91, "band_gap_eV": 0.81, "gap_is_direct": true, "least_direct_gap_eV": 0.81, "density_g_per_cm3": 4.58, "volume_Å3_per_atom": 37.14, "magnetic_order": "none", "formation_energy_with_spin_orbit_eV_per_atom": -1.281, "band_gap_with_spin_orbit_eV": 0.13, "least_direct_gap_with_spin_orbit_eV": 0.13, "dimensions_of_bonding": 3, "is_polar": false, "nearest_neighbours_Å": {"Bi–Br": 2.85, "Ga–Br": 2.88, "Cs–Br": 3.79}, "neighbours": {"Cs": "12 Br (4 at 3.79, 4 at 4.02 and 4 at 4.31 Å) [CsBr₁₂ cuboctahedron]", "Bi": "6 Br (4 at 2.85 and 2 at 2.86 Å) [BiBr₆ octahedron]", "Ga": "6 Br (4 at 2.88 and 2 at 2.89 Å) [GaBr₆ octahedron]", "Br1": "1 Bi at 2.86 Å, 1 Ga at 2.89 Å (Bi–Br–Ga 180°) and 4 Cs at 4.02 Å", "Br2": "1 Bi at 2.85 Å, 1 Ga at 2.88 Å (Bi–Br–Ga 165°) and 4 Cs (2 at 3.79 and 2 at 4.31 Å)"}, "lowest_mixture_of_other_formulas": [{"formula": "CsGaBr4", "space_group": "P2_1/c", "share_of_atoms": 0.6, "formation_energy_eV_per_atom": -1.416, "structure_is_by_analogy": true}, {"formula": "Cs3BiBr6", "space_group": "P4_2/m", "share_of_atoms": 0.333, "formation_energy_eV_per_atom": -1.632, "structure_is_from": "OQMD"}, {"formula": "Bi", "share_of_atoms": 0.067}], "energy_above_that_mixture_meV_per_atom": 81}, "structure": {"cell": {"a": 8.038, "c": 11.497}, "sites": [["Cs", "4d", 0, 0.5, 0.25], ["Bi", "2a", 0, 0, 0], ["Ga", "2b", 0, 0, 0.5], ["Br", "4e", 0, 0, 0.2485], ["Br", "8h", 0.2168, 0.2808, 0]], "relaxed_in": "r²SCAN+rVV10", "before_relaxation": {"source": "a calculated one from the Open Quantum Materials Database", "space_group": "I4/m", "cell": {"a": 8.201, "c": 11.835}, "sites": [["Cs", "4d", 0, 0.5, 0.25], ["Bi", "2a", 0, 0, 0], ["Ga", "2b", 0, 0, 0.5], ["Br", "4e", 0, 0, 0.2451], ["Br", "8h", 0.2005, 0.2906, 0]]}}, "notes_on_the_results": {"notes": ["DFT reaches this structure both by itself and after a learned potential has taken the relaxation's first steps. No distortion of lower symmetry was looked for, except any that an order of spins or orbitals brings, so the crystal may be unstable against one.", "Through its 6 Br, Bi shares corners with 6 Ga. Through its 6 Br, Ga shares corners with 6 Bi. That count leaves out Cs.", "The formation energy is relative to bcc Cs, rhombohedral Bi, α-Ga and solid Br₂.", "No moments survive from a start with parallel spins.", "The band gap is direct, at Γ."], "on_the_method": {"known_error": "On compounds with a large volume per atom in our tests, it missed measured formation enthalpies by 0.06 eV per atom and volumes by 1.7% on average. Its competing phases and elements may have used any of our builds. Put on one zero, their energies agreed within 0.13 meV per atom in nine of ten, but about one magnetic run in fifty ended in another state."}}, "run_times": {"relaxation_and_ground_state": ["The learned potential PET-MAD, first guess at the structure, which DFT may not use (10 atoms): 9 s on 4 vCPUs (AMD EPYC).", "r²SCAN+rVV10 single point, 3 runs (10 atoms, 3×3×3 k-mesh): from 7 s to 17 s (spin-polarised) on 4 vCPUs (Intel Xeon), summing to 41 s.", "r²SCAN+rVV10 relaxation, 3 runs (10 atoms): from 19 s (16 k-points, 5 steps) to 22 s (3×3×3 k-mesh, 6 steps) on 4 vCPUs (Intel Xeon), summing to 61 s.", "r²SCAN+rVV10 relaxation, 3 runs (10 atoms): from 12 s (4×4×4 k-mesh, 5 steps) to 13 s (5×5×5 k-mesh, 2 steps) on 16 vCPUs (Intel Xeon), summing to 37 s.", "r²SCAN+rVV10 single point with band energies (10 atoms, 4×4×4 k-mesh, bands at 62 k-points): 10 s on 16 vCPUs (Intel Xeon).", "r²SCAN+rVV10 single point with band energies (10 atoms, 4×4×4 k-mesh, bands at 13 k-points): 22 s on 4 vCPUs (Intel Xeon).", "r²SCAN+rVV10+SOC single point with band energies, 2 runs (10 atoms, 3×3×3 k-mesh): 10 s (bands at 7 k-points) and 13 s (with a search for the band edges over many further k-points) on 16 vCPUs (Intel Xeon).", "Together these used 28 vCPU-minutes."]}}